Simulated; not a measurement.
{"formula": "MnGa2S4", "space_group": "I-4", "property": "quasiparticle band gap", "method": {"name": "G₀W₀ from r²SCAN, without phonons or spin–orbit coupling, but for the values that name the coupling", "program": "VASP 6.6.1", "known_error": "In our tests on 16 magnetic insulators of 3d metals, G₀W₀ from r²SCAN missed the measured gap, mostly an optical one, by 0.35 eV on average and by 1.1 at worst, and was usually too narrow."}, "notes": ["Whether the gap is direct is judged in the zone of the magnetic cell, which is twice as large as the crystal's primitive cell and folds its bands.", "Excitations within a partly filled d shell can absorb light far below this gap.", "VASP gives the quasiparticle levels, in the ground state's magnetic order, and our own scripts extrapolate them in k-points and basis and interpolate them between k-points.", "The remaining notes are on the crystal's structure and ground state.", "r²SCAN can choose the wrong magnetic order, or give one to a crystal that really has none."], "caution": "Some of these results are doubtful; see the notes after them.", "values": {"band_gap_eV": 3.99, "gap_type": "direct, or nearly so", "least_direct_gap_eV": 3.99, "numerical_error_eV": 0.16, "band_gap_with_spin_orbit_eV": 3.98, "band_gap_in_r²SCAN_eV": 2.54, "quasiparticle_weight_at_valence_top": 0.75, "quasiparticle_weight_at_conduction_bottom": 0.75}, "measured": ["Measured: band gap 3.47 eV (single crystal, in the basal plane, spectroscopic ellipsometry).", "Measured: band gap 3.75 eV (single crystal, along c, spectroscopic ellipsometry)."], "structure": {"cell": {"a": 5.457, "c": 10.281}, "sites": [["Mn", "2a", 0, 0, 0], ["Ga", "2b", 0, 0, 0.5], ["Ga", "2c", 0, 0.5, 0.25], ["S", "8g", 0.2394, 0.24, 0.369]], "relaxed_in": "r²SCAN", "starting_structure": "a calculated one from the Materials Project"}, "ground_state": {"method": "r²SCAN", "program": "our DFT code", "energy_above_hull_meV_per_atom": 0, "band_gap_eV": 2.53, "magnetic_order": "antiferromagnetic"}, "notes_on_the_results": {"notes": ["Other k-points, in another valley or along a flat band, lie so near an edge in energy that whether the gap is direct is too close to tell.", "In r²SCAN the conduction-band bottom lies elsewhere.", "By their charge within the atoms' spheres, the states at the top are 40% S p and 22% Mn d, and those at the bottom 31% Mn d, 11% S s and 11% Ga s. An empty d level lies within the error of the bottom, so which kind of state is lowest is too close to tell. In these runs r²SCAN's own gap is 2.54 eV, and these two states lie 2.61 eV apart in it. The electrons' permittivity ε∞, in the RPA on r²SCAN's orbitals, is 5.2 on the finest mesh. The quasiparticles' weights Z are 0.75 at the top and 0.75 at the bottom.", "Convergence: meshes of 4 and 8 k-points, with the screening and the empty bands cut off at 100 eV, put the two edge states 4.08 eV apart. Extrapolating the mesh changes that by +0.01 eV, and extrapolating the basis by −0.10 eV. These steps are numerical, and only their sum is G₀W₀'s gap. The basis's effect was found on a coarse mesh, in the chemical cell with parallel spins, with cutoffs of up to 360 eV, and carried to these states by a fit on their orbitals. The gap's numerical error is about ±0.16 eV, mostly from the basis.", "With spin–orbit coupling and the spins along c, the gap is 3.98 eV. The shifts are those of like states in self-consistent r²SCAN+U, at the edges' k-points and others near them in energy. That run has a U of 4 eV, starts from the collinear filling of the d orbitals, and tries no other."]}, "run_times": {"this_property": ["Our DFT code, r²SCAN single point with band energies (14 atoms, 128 k-points, bands at 1 k-point, spin-polarised): 19 s on 16 vCPUs (AMD EPYC)."]}}